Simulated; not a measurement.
{"formula": "PrOI", "space_group": "P4/nmm", "property": "effective masses", "method": {"name": "r²SCAN+rVV10 without spin–orbit coupling or phonons, as the bare bands' conductivity masses, averaged over each edge's carriers at 300 K", "program": "Our DFT code and BoltzTraP2 26.3.1", "known_error": "We have no test with 4f electrons in the core, and in our tests against HSE06 with spin–orbit coupling, r²SCAN's mean masses were 8% off for the electrons of 12 semiconductors and 13% off for the holes of nine, which were mostly too light."}, "notes": ["A carrier's mass is the harmonic mean over directions.", "The distance to the next band is the least at one k-point, among the states within 0.1 eV of the edge.", "Spin–orbit coupling on its heavy atoms can change the masses markedly.", "Real 4f levels, which are left out, can lie within the gap, and then take the place of a band edge.", "Coordinates of k are in the reciprocal axes of the conventional cell.", "The remaining notes are on the crystal's structure and ground state.", "Pr is calculated as trivalent, with its 4f electrons held in the core, so their moment and levels are left out. Its PAW file is pslibrary's, regenerated with an added f projector that was set by agreement with VASP.", "The gap in r²SCAN+rVV10 is usually too narrow, but the 4f levels that are left out, above all Pr's and Tb's, can really lie inside a wide gap, and make the real one narrower still.", "With spin–orbit coupling a gap in r²SCAN+rVV10 is usually too narrow, so it needn't be nearer the real one than the gap without.", "The ground state's values with spin–orbit coupling are our DFT code's without it, plus the changes that VASP finds in r²SCAN, since our DFT code can't add it with our PAW files that hold 4f electrons in the core."], "caution": "The crystal's structure or ground state is in some doubt; see the notes after the results.", "structure": {"origin_choice": 2, "cell": {"a": 4.107, "c": 9.202}, "sites": [["Pr", "2c", 0.25, 0.25, 0.1282], ["O", "2a", 0.75, 0.25, 0], ["I", "2c", 0.25, 0.25, 0.668]], "relaxed_in": "r²SCAN+rVV10", "starting_structure": "a measured one from the Crystallography Open Database"}, "values": {"electron_mass_mₑ": 1.2, "electron_masses_by_direction_mₑ": {"in the ab plane": 1.3, "along c": 1.1}, "electron_density_of_states_mass_mₑ": 4.3, "effective_density_of_conduction_states_at_300_K_per_cm3": 2.2e+20, "conduction_bottom_at": "near k = (0.37, 0.37, 0)", "distance_to_the_next_conduction_band_eV": 0.0, "hole_mass_mₑ": 1.1, "hole_masses_by_direction_mₑ": {"in the ab plane": 0.94, "along c": 1.6}, "hole_density_of_states_mass_mₑ": 3.9, "effective_density_of_valence_states_at_300_K_per_cm3": 1.9e+20, "valence_top_at": "Γ", "distance_to_the_next_valence_band_eV": 0.0}, "ground_state": {"method": "r²SCAN+rVV10", "program": "our DFT code", "energy_above_hull_meV_per_atom": 0, "magnetic_order_without_4f_moments": "none"}, "notes_on_the_results": {"notes": ["Two bands meet at the valence top.", "The remaining notes are on the crystal's structure and ground state.", "The ground state's band edges weren't searched for again with spin–orbit coupling, so its gap with that may be too wide."]}, "run_times": {"this_property": ["Our DFT code, r²SCAN+rVV10 single point with band energies, 2 runs (6 atoms, 64 k-points): 5 s (bands at 42 k-points) and 6 s (bands at 2 k-points) on 4 vCPUs (AMD EPYC).", "Our DFT code, r²SCAN+rVV10 single point with band energies, 5 runs (6 atoms, 64 k-points): from 7 s (bands at 219 k-points) to 8 s (bands at 320 k-points) on 16 vCPUs (AMD EPYC), summing to 38 s.", "BoltzTraP2, band interpolation and Boltzmann transport (6 atoms, 6 bands, 674 irreducible k-points): 26 s on 4 vCPUs (Intel Xeon).", "Together these used 13 vCPU-minutes."]}}